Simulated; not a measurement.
{"formula": "Ti5MoMn4", "space_group": "P4/mmm", "property": "altermagnetism and spin splitting", "method": {"name": "r²SCAN", "program": "dft", "known_error": "Its classing of a given order agreed with a second analysis for all 137 antiferromagnets in our tests, so it is as sure as the calculated order and structure."}, "notes": ["The remaining notes are on the crystal's structure and ground state.", "r²SCAN can give a metal moments that are too large, or that the real one lacks, and can choose the wrong order.", "r²SCAN's large moments on Mn made several metals' volumes over 5% too large in our tests."], "values": {"is_altermagnet": false, "largest_spin_moment_within_a_sphere_μB": 3.12}, "structure": {"cell": {"a": 3.153, "c": 15.162}, "sites": [["Ti", "1a", 0, 0, 0], ["Ti", "2g", 0, 0, 0.197], ["Ti", "2g", 0, 0, 0.4006], ["Mo", "1d", 0.5, 0.5, 0.5], ["Mn", "2h", 0.5, 0.5, 0.0994], ["Mn", "2h", 0.5, 0.5, 0.2932]], "relaxed_in": "r²SCAN", "starting_structure": "a calculated one from the Alexandria database"}, "ground_state": {"method": "r²SCAN", "program": "dft", "energy_above_hull_meV_per_atom": 21, "magnetic_order": "antiferromagnetic"}, "notes_on_the_results": {"notes": ["In the calculated order, spins are parallel out to 5.95 Å, and opposed in all of the Mn2–Mn2 pairs at 6.27 Å and in none of the Mn1–Mn1 pairs at 6.31 Å. An element's sites are numbered as they come in the structure. The real crystal's pattern can be another.", "It isn't an altermagnet, since a translation takes one spin's atoms to the other's, which makes the two spins' bands the same at every k-point. None of the orders that were searched is one."]}}